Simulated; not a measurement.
{"formula": "TmMo6S8", "space_group": "R-3", "property": "core-level shift in X-ray photoemission", "of": {"line": "Mo 3d", "reference": "molybdenum, in space group 229"}, "method": {"name": "r²SCAN without spin–orbit coupling, with a core electron lifted to the Fermi level on one atom in a supercell of 30 atoms, and the valence electrons relaxed (ΔSCF). Our own script subtracts the reference crystal's result", "program": "VASP 6.6.1", "known_error": "In our tests on 43 lines of metals it missed the measured shifts by 0.3 eV on average, and Pd's and Pt's in intermetallics were about 0.6 too high."}, "notes": ["A positive shift is a higher binding energy than the reference's. The initial-state part is from the level's depth in the ground state, and the screening part is positive where the hole is screened less well than in the reference. Satellites, vibrations and surfaces are left out.", "The level's depth is from the crystal's own cell, and the screening part from two runs of the supercell with the same settings, with the hole and without. There the hole's atom is a species of its own, and the others may have softer PAW files.", "The reference was calculated at its measured structure.", "The remaining notes are on the crystal's structure and ground state.", "Tm is calculated as trivalent, with its 4f electrons held in the core, so their moment and levels are left out. Its PAW file is pslibrary's, regenerated with an added f projector that was set by agreement with VASP."], "values": {"binding_energy_from_the_fermi_level_eV": 227.36, "binding_energy_shift_eV": -0.54, "initial_state_part_eV": -0.53, "screening_part_eV": -0.01, "counted_from": "the Fermi level", "reference_counted_from": "the Fermi level"}, "structure": {"cell": {"a": 9.117, "c": 11.253}, "sites": [["Tm", "3a", 0, 0, 0], ["Mo", "18f", 0.0186, 0.1761, 0.4018], ["S", "6c", 0, 0, 0.2364], ["S", "18f", 0.0034, 0.6213, 0.7486]], "relaxed_in": "r²SCAN", "starting_structure": "a calculated one from the Materials Project"}, "ground_state": {"method": "r²SCAN", "program": "our DFT code", "energy_above_hull_meV_per_atom": 0, "magnetic_order_without_4f_moments": "none"}, "notes_on_the_results": {"notes": ["The remaining notes are on the crystal's structure and ground state.", "The ground state's Fermi level lies about 0.2 eV below a gap of about 1.1 eV, with 1 hole between them for every 15 atoms."]}, "run_times": {"this_property": ["VASP, r²SCAN ground state with its core levels, 2 runs: 26 s (1 atom, 24×24×24 k-mesh) and 4.3 min (15 atoms, 432 k-points) on 16 vCPUs (AMD EPYC).", "VASP, r²SCAN ΔSCF core-level binding energy from a ground state and a core-hole run, 2 runs: 4.3 min (27 atoms, 4×4×4 k-mesh) and 12 min (30 atoms, 50 k-points) on 16 vCPUs (AMD EPYC).", "Together these used 5.5 vCPU-hours.", "Its runs, timed or not, include those on its reference."]}}